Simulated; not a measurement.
{"formula": "Ti2Cr4Ga3C3", "space_group": "C2/c", "property": "magnetic ground state among collinear orders", "method": {"name": "r²SCAN", "program": "dft", "known_error": "On metals of V to Ni other than oxides and halides in our tests, it told rightly whether a magnet has a net moment or is an antiferromagnet in 82 of 96, made strong magnets' net moments 14% too large on average, and gave moments to 13 of 22 that have no magnetic order. Its competing phases and elements may have used any of our builds. Put on one zero, their energies agreed within 0.13 meV per atom in nine of ten, but about one magnetic run in fifty ended in another state."}, "notes": ["The moments are spins alone, and a site's is that within a sphere whose radius is about 0.4 of its atom's shortest bond.", "A label such as Cr1 counts that element's sites, in the structure's order.", "r²SCAN puts the magnetic metals Cr, Fe and Co too low in energy beside many of their compounds, so one that has been made can seem unstable, most of all where that element is among its competing phases.", "Plain r²SCAN's moments in the antiferromagnetic metals that we tested were about right where the measured ones are large, but 1 to 2 μB too high where those are about 2 μB or less. Plain r²SCAN also gives moments, small or large, to many metals that have no magnetic order."], "caution": "Some of these results are doubtful; see the notes after them.", "values": {"magnetic_order": "antiferromagnetic", "kind_of_order_is_decided_in_this_method": true, "net_moment_μB_per_formula_unit": 0.0, "site_moments_μB": {"Cr1": [1.5, -1.5], "Cr2": [1.5, -1.5], "Ga1": [0.05, -0.05], "Ga2": [0.06, -0.06]}, "list_of_orders": [{"order": "the ground state's order (spins opposed in all of the Cr1–Cr1 pairs at 2.63 Å, all of the Cr2–Cr2 pairs at 2.63 Å, all of the Cr1–Cr2 pairs at 2.64 Å, none at 4.30 Å and none of the Cr2–Cr2 pairs at 5.20 Å)", "energy_meV_per_magnetic_atom": -73}, {"order": "spins opposed in all of the Cr1–Cr1 pairs at 2.63 Å, all of the Cr2–Cr2 pairs at 2.63 Å, all of the Cr1–Cr2 pairs at 2.64 Å, all at 4.30 Å and all of the Cr2–Cr2 pairs at 5.20 Å", "energy_meV_per_magnetic_atom": -17.7}, {"order": "spins opposed in half of the Cr1–Cr1 pairs at 2.63 Å, half of the Cr2–Cr2 pairs at 2.63 Å, half of the Cr1–Cr2 pairs at 2.64 Å, half at 4.30 Å and half of the Cr2–Cr2 pairs at 5.20 Å", "energy_meV_per_magnetic_atom": -7.4}, {"order": "parallel spins (1.1 μB on Cr)", "energy_meV_per_magnetic_atom": 0}]}, "structure": {"cell": {"a": 8.88, "b": 5.127, "c": 13.006, "beta": 103.25}, "sites": [["Ti", "8f", 0.0493, 0.0821, 0.903], ["Cr", "8f", 0.1103, 0.4144, 0.0806], ["Cr", "8f", 0.2241, 0.4175, 0.4194], ["Ga", "4e", 0, 0.5297, 0.25], ["Ga", "8f", 0.1935, 0.1091, 0.2502], ["C", "4c", 0.25, 0.25, 0], ["C", "8f", 0.0837, 0.2513, 0.4999]], "relaxed_in": "r²SCAN", "starting_structure": "a calculated one from the Open Quantum Materials Database"}, "ground_state": {"method": "r²SCAN", "program": "dft", "energy_above_hull_meV_per_atom": 6}, "notes_on_the_results": {"notes": ["By their coarse meshes of k-points, the list's energies can be several meV off.", "Spins are opposed in all of the Cr2–Cr2 pairs at 2.67 Å and in all of the Cr1–Cr1 pairs at 2.67 Å. The spins form (001) layers 2.0 to 4.3 Å apart, two up and two down.", "This is the lowest state found from 58 collinear starts. The list's distances and energies, per Cr, are from rougher runs with fewer k-points, on the structure relaxed from parallel spins. With the two compared states relaxed and with the full k-points, this state lies 83 meV per Cr below parallel spins. The list leaves out further states, from +1.1 up."]}}